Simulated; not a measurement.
{"formula": "ZnMn2Te4", "space_group": "Fd-3m", "property": "relaxed structure and formation energy", "method": {"name": "r²SCAN+rVV10", "program": "dft", "known_error": "On compounds with a large volume per atom in our tests, it missed measured formation enthalpies by 0.06 eV per atom and volumes by 1.7% on average. Its competing phases and elements may have used any of our builds. Put on one zero, their energies agreed within 0.13 meV per atom in nine of ten, but about one magnetic run in fifty ended in another state."}, "notes": ["A learned potential took the relaxation's first steps, and DFT finished it. No distortion of lower symmetry was looked for, except any that an order of spins or orbitals brings, so the crystal may be unstable against one.", "The values with spin–orbit coupling rest on a further run, with no atom moved and the spins started along c. All the others leave it out.", "The hull is built from a list of measured and predicted phases of these elements, in the same method. Most of those were relaxed by a learned potential and then loosely by DFT, which in a few left the potential's cell as it was.", "In our tests the cohesive energies of 22 transition metals missed by 0.4 eV per atom on average, and a compound carries its elements' errors in proportion.", "The states at the Fermi level are averaged over about 0.1 eV.", "The formation energy is relative to hcp Zn, antiferromagnetic δ-Mn (lower in r²SCAN+rVV10 than its usual form) and trigonal Te.", "Our list of phases has no other structure of this formula, so none was compared.", "r²SCAN+rVV10 can give a metal moments that are too large, or that the real one lacks, and can choose the wrong order."], "caution": "Some of these results are doubtful; see the notes after them.", "structure": {"origin_choice": 2, "cell": {"a": 11.463}, "sites": [["Zn", "8a", 0.125, 0.125, 0.125], ["Mn", "16d", 0.5, 0.5, 0.5], ["Te", "32e", 0.2571, 0.2571, 0.2571]], "relaxed_in": "r²SCAN+rVV10", "before_relaxation": {"source": "a calculated one from the Materials Project", "space_group": "Fd-3m", "origin_choice": 2, "cell": {"a": 11.53}, "sites": [["Zn", "8a", 0.125, 0.125, 0.125], ["Mn", "16d", 0.5, 0.5, 0.5], ["Te", "32e", 0.2573, 0.2573, 0.2573]]}}, "values": {"formation_energy_eV_per_atom": -0.453, "energy_above_hull_meV_per_atom": 38, "cohesive_energy_eV_per_atom": 3.11, "band_gap_eV": 0.0, "states_at_fermi_level_per_eV_per_atom": 0.37, "unenhanced_sommerfeld_coefficient_mJ_per_K2_per_mol_of_atoms": 0.87, "density_g_per_cm3": 6.05, "volume_Å3_per_atom": 26.9, "magnetic_order": "ferromagnetic", "kind_of_order_is_decided_in_this_method": true, "net_moment_μB_per_formula_unit": 8.0, "formation_energy_with_spin_orbit_eV_per_atom": -0.449, "band_gap_with_spin_orbit_eV": 0.0, "states_at_fermi_level_with_spin_orbit_per_eV_per_atom": 0.4, "dimensions_of_bonding": 3, "is_polar": false, "nearest_neighbours_Å": {"Zn–Te": 2.62, "Mn–Te": 2.79}, "neighbours": {"Zn": "4 Te at 2.62 Å [ZnTe₄ tetrahedron]", "Mn": "6 Te at 2.79 Å [MnTe₆ octahedron, angles 87 to 93°]", "Te": "1 Zn at 2.62 Å and 3 Mn at 2.79 Å"}, "lowest_mixture_of_other_formulas": [{"formula": "MnTe2", "space_group": "P-3m1", "share_of_atoms": 0.429, "formation_energy_eV_per_atom": -0.41, "structure_is_by_analogy": true}, {"formula": "MnTe", "space_group": "P4/nmm", "share_of_atoms": 0.286, "formation_energy_eV_per_atom": -0.568, "structure_is_from": "our own calculations"}, {"formula": "ZnTe", "space_group": "F-43m", "share_of_atoms": 0.286, "formation_energy_eV_per_atom": -0.534, "structure_is_from": "the Materials Project"}], "energy_above_that_mixture_meV_per_atom": 38}, "notes_on_the_results": {"notes": ["Through its 4 Te, Zn shares corners with 12 Mn. Through its 6 Te, Mn shares edges with 6 Mn, and corners with 6 Zn.", "The MnTe₂ in the mixture lies 5 meV per atom below a measured form, which is in space group Pa-3 (COD 1011352).", "The MnTe in the mixture lies 12 meV per atom below its usual form, which is in space group P6_3/mmc (COD 1537607).", "The relaxed crystal is itself among the listed phases, one from the Materials Project, and the Materials Project or the COD lists a sample in its space group.", "The Mn ions lie on a symmetry axis and, by a rough count from the net moment, may have their d level partly filled, and no run started from a Jahn–Teller distortion that alternates from ion to ion. So r²SCAN+rVV10 could have missed a gap that needs such a distortion, or an order of the orbitals or charges."]}, "run_times": {"relaxation_and_ground_state": ["r²SCAN+rVV10 single point, 3 runs (14 atoms, spin-polarised): from 11 s (3×3×3 k-mesh) to 17 s (128 k-points, light settings) on 4 vCPUs (AMD EPYC), summing to 44 s.", "r²SCAN+rVV10 single point, 6 runs (spin-polarised): from 11 s (14 atoms, 5×5×5 k-mesh, light settings) to 34 s (28 atoms, 108 k-points) on 16 vCPUs (AMD EPYC), summing to 1.9 min.", "r²SCAN+rVV10 relaxation, 2 runs (spin-polarised, 5 steps): 14 s (14 atoms, 5×5×5 k-mesh) and 45 s (28 atoms, 64 k-points) on 16 vCPUs (AMD EPYC).", "r²SCAN+rVV10 single point with band energies, 3 runs (14 atoms, 6×6×6 k-mesh, spin-polarised): from 8 s (bands at 2 k-points) to 11 s (bands at 29 k-points) on 16 vCPUs (AMD EPYC), summing to 29 s.", "r²SCAN+rVV10 single point with density of states (14 atoms, 4×4×4 k-mesh, 8×8×8 k-mesh for the density of states, spin-polarised): 13 s on 16 vCPUs (AMD EPYC).", "r²SCAN+rVV10+SOC single point with density of states (14 atoms, 4×4×4 k-mesh, 8×8×8 k-mesh for the density of states): 4.7 min on 16 vCPUs (AMD EPYC).", "Together these used 2.3 vCPU-hours."]}}